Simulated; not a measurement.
{"formula": "C18H26N2O20Yb2", "space_group": "P-1", "property": "refractive index and optical absorption", "method": {"name": "r²SCAN+rVV10 by independent particles, moved to HSE06's gap, without excitons, local fields, phonons or spin–orbit coupling", "program": "dft", "known_error": "We have no test on compounds of ytterbium, and in our tests on 54 other crystals with direct gaps over 1.2 eV, it missed the refractive index measured below the gap by 3% on average."}, "notes": ["Spin–orbit coupling, which is left out, splits a partly filled f shell, and may change the gap and this spectrum markedly.", "The onsets share the error of HSE06's gap. We have no test on such magnets, and in our tests on 44 magnetic insulators of 3d metals HSE06 missed the measured gap by 0.7 eV on average.", "Coordinates of k are in the reciprocal axes of the conventional cell.", "The remaining notes are on the crystal's structure and ground state.", "r²SCAN binds trivalent Yb too weakly, by about 0.6 eV for each Yb atom beyond its usual error, and divalent YbCl₂ by 0.4, in our tests against measurement. It also puts Yb's filled 4f levels too high, which narrows the gap of a compound of divalent Yb or closes it.", "Beside the open 4f shell of trivalent Ce, Eu or Yb, the gap in r²SCAN+rVV10 usually opens at the 4f levels, and was 4 to 8 times too narrow in our tests on five oxides.", "With spin–orbit coupling a gap in r²SCAN+rVV10 is usually too narrow, so it needn't be nearer the real one than the gap without.", "r²SCAN+rVV10 can choose the wrong magnetic order, or give one to a crystal that really has none."], "caution": "Some of these results are doubtful; see the notes after them.", "structure": {"cell": {"a": 5.27, "b": 8.625, "c": 15.114, "alpha": 107.82, "beta": 90.74, "gamma": 95.22}, "sites": [["N", "2i", 0.1494, 0.1455, 0.3879], ["H", "2i", 0.0855, 0.2256, 0.2747], ["H", "2i", 0.0576, 0.0163, 0.6447], ["H", "2i", 0.0368, 0.9017, 0.8972], ["H", "2i", 0.2911, 0.8781, 0.1567], ["H", "2i", 0.2598, 0.9548, 0.0279], ["H", "2i", 0.2102, 0.5809, 0.568], ["H", "2i", 0.2385, 0.0863, 0.5057], ["H", "2i", 0.1365, 0.742, 0.9033], ["H", "2i", 0.3221, 0.1394, 0.6508], ["H", "2i", 0.4959, 0.7664, 0.1745], ["H", "2i", 0.3438, 0.6479, 0.0322], ["H", "2i", 0.4567, 0.0708, 0.103], ["H", "2i", 0.4356, 0.3833, 0.0569], ["Yb", "2i", 0.0615, 0.6507, 0.2584], ["C", "2i", 0.218, 0.2333, 0.3318], ["C", "2i", 0.2237, 0.4645, 0.9074], ["C", "2i", 0.3095, 0.7253, 0.4332], ["C", "2i", 0.3036, 0.1571, 0.4608], ["C", "2i", 0.3891, 0.6588, 0.5804], ["C", "2i", 0.4486, 0.3313, 0.3444], ["C", "2i", 0.4299, 0.5542, 0.9789], ["C", "2i", 0.4652, 0.7451, 0.5195], ["C", "2i", 0.5142, 0.4323, 0.282], ["O", "2i", 0.0426, 0.5418, 0.892], ["O", "2i", 0.1088, 0.6296, 0.4148], ["O", "2i", 0.1435, 0.1317, 0.6686], ["O", "2i", 0.1924, 0.8579, 0.9104], ["O", "2i", 0.2853, 1.0137, 0.0952], ["O", "2i", 0.231, 0.317, 0.8579], ["O", "2i", 0.3245, 0.8012, 0.1913], ["O", "2i", 0.2563, 0.5166, 0.7185], ["O", "2i", 0.3367, 0.4629, 0.235], ["O", "2i", 0.3848, 0.8007, 0.3761]], "relaxed_in": "r²SCAN+rVV10", "starting_structure": "a measured one from the Crystallography Open Database"}, "values": {"refractive_index_at_long_wavelengths": 1.57, "electronic_permittivity": 2.46, "refractive_index_at_589_nm": 1.58, "refractive_index_at_589_nm_by_polarisation": {"at 52° from b": 1.47, "at 38° from b": 1.62, "at 38° from a": 1.65}, "birefringence_at_long_wavelengths": 0.168, "birefringence_at_589_nm": 0.177, "abbe_number": 61, "onset_of_direct_absorption_at_1_per_μm_eV": 4.58, "onset_above_band_gap_eV": 0.02, "onset_of_direct_absorption_at_10_per_μm_eV": 7.56, "direct_absorption_at_589_nm_per_μm": 0, "efficiency_of_an_ideal_solar_cell_0.5_μm_thick_by_direct_absorption_percent": 0.0}, "ground_state": {"method": "r²SCAN+rVV10", "program": "dft", "energy_above_hull_meV_per_atom": 115, "magnetic_order": "ferromagnetic", "kind_of_order_is_decided_in_this_method": false}, "notes_on_the_results": {"notes": ["The shift to HSE06's gap, of 3.53 eV, is probably set by d or f levels. It would then be false for the other transitions, and this spectrum far from the real one.", "Every transition is moved up by 3.53 eV, which makes the least direct gap 4.56 eV, as in HSE06. That is also its band gap.", "The transition across r²SCAN+rVV10's least direct gap, at a point near k = (0.18, −0.04, 0.43), is forbidden or nearly so: its Kane energy 2|p|²/m is under 0.01 eV. No transition at that point up to 3.0 eV higher has a mean Kane energy of 1 eV.", "Some polarisation reaches 1 per μm at 4.56 eV, and each has done so by 4.73 eV. But they don't all reach it at once until 4.89 eV.", "Up to 12 eV, the mean ε₂, smoothed by 0.1 eV, has peaks of 0.20 at 5.0 eV, 2.8 at 8.3 eV and 1.3 at 10.4 eV.", "The shift exceeds the gap that it corrects, so the strength of the absorption near the edge is uncertain. Where that absorption is strong, the index is uncertain too, even at long wavelengths. In a magnet one shift for all transitions is crude, and those within an ion's own shell, which colour many such crystals, are missing. Local fields would lower the index and the absorption most for light polarised perpendicular to its layers. In our tests on four layered semiconductors, that index less the one within the layers was 0.2 to 0.6 too high, so a large birefringence may be half the real one, and a small one many times too small or of the wrong sign. r²SCAN+rVV10 misplaces the f levels of Yb, so the transitions from or to them are unreliable.", "The remaining notes are on the crystal's structure and ground state.", "Its volume ends 9% smaller than in the measured structure from which it began. The calculation leaves out thermal and zero-point expansion.", "The magnetic order is undecided, since the lowest states are too close to rank with confidence.", "The ground state's band edges weren't searched for again with spin–orbit coupling, so its gap with that may be too wide."]}, "run_times": {"this_property": ["HSE06 single point with band energies (68 atoms, 16 k-points, bands at 5 k-points, spin-polarised): 35 min on 32 vCPUs (AMD EPYC).", "r²SCAN+rVV10 single point with independent-particle optics (68 atoms, 64 k-points, 170 empty bands, k·p interpolation between the k-points, spin-polarised): 89 min on 16 vCPUs (AMD EPYC).", "r²SCAN+rVV10 single point with independent-particle optics (68 atoms, 64 k-points, 1 k-point for the optics, 91 empty bands, spin-polarised): 13 min on 32 vCPUs (AMD EPYC).", "r²SCAN+rVV10 single point with independent-particle optics, with its SCF unconverged (68 atoms, 64 k-points, 1 k-point for the optics, 91 empty bands, spin-polarised): 11 min on 16 vCPUs (AMD EPYC).", "Together these used 52 vCPU-hours."]}}